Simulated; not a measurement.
{"compound": "Si6Cl12", "formula": "Cl12Si6", "g_per_mol": 593.9, "smiles": "Cl[Si]1(Cl)[Si](Cl)(Cl)[Si](Cl)(Cl)[Si](Cl)(Cl)[Si](Cl)(Cl)[Si]1(Cl)Cl", "crystal": "The start is a measured structure (at 293 K, Xuliang Dai et al., 2011, doi:10.1021/ic102535n; COD 4324965). As it's used here, it's in C2/c and is made of molecules, with 2 Cl12Si6 in a primitive cell.", "method": "Plane-wave PAW DFT in VASP 6.6.1, at 520 eV, without spin–orbit coupling. rev-vdW-DF2 relaxed the crystal, with its cell and in its starting symmetry unless a mode at Γ proved clearly unstable, and the free molecule. r²SCAN-D4, r²SCAN+rVV10 and, in all but the dearest crystals, PBE0-D4 are single points on those structures. The compound is taken to stay this crystal and to evaporate whole: melting, other crystal forms, the loss of a ligand and decomposition weren't calculated, so a value doesn't show that it can be sublimed. Each molecule is in a cube that keeps it over 9 Å from its images, with a dipole correction. The crystal's k-mesh is 2×2×2 for its energies, in a primitive cell of 9.7×10.0×13.2 Å. PBE0's exact exchange is cut off at 7 Å in both phases. No larger or smaller molecule was tried in the vapour. Every method shares rev-vdW-DF2's harmonic vibrations. The crystal has no thermal expansion or disorder, which overstates the entropy of sublimation and the pressure. The gas is ideal, with one conformer and any mirror image. Above its melting point the real pressure is the liquid's, which is lower. The vibrations come from finite differences, of 0.015 Å in the gas and 0.015 Å in the crystal, in a cell of 108 atoms at one k-point, with Phonopy and no dipole–dipole correction. Imaginary modes count as real, and none as under 8 cm⁻¹.", "known_errors": ["In a check against measurements, rev-vdW-DF2 met our marks for enthalpies and temperatures, but missed our mark for changes between like compounds. They're mostly halides, carbonyls, cyclopentadienyls and β-diketonates, with no amide or alkoxide. Some vibrations, single points and gases' shapes were redone after its first scores.", "On 69 measured crystals the enthalpy's mean error was 13% in rev-vdW-DF2, 13% in r²SCAN-D4, 19% in r²SCAN+rVV10 and 11% in PBE0-D4, with biases of +8%, +3%, +17% and +3%. Part of that is the measurements', as two of one compound differ by 13% on average, in the 39 that have several. In rev-vdW-DF2 the change between 92 like pairs was off by 14 kJ/mol (81% of its mean size), with the right sign in 40 of the 53 changes of 10 kJ/mol or more.", "On 29, the kelvins at which a measured pressure is reached were off by 8%, 12%, 8% and 12%, in that order of methods, and the pressures by a mean 1.0, 1.6, 1.0 and 1.7 powers of ten. For the 16 metal-organics, hypothetical packings included, log10 of the calculated pressure over the measured one averaged +1.2, +1.9, +0.1 and +2.4, and 9 M(acac)3's entropies of sublimation were 12 to 20% too high, which r²SCAN+rVV10's high enthalpies offset.", "Hypothetical packings were off by 24% in 25 enthalpies and 15% in 6 temperatures, in rev-vdW-DF2. The worst temperature, ZrBr4's, was off by -44%.", "A second DFT program, our DFT code, repeated 44 early crystals' static energies on the same structures. It differed by a mean 1.5% in r²SCAN+rVV10, but was always lower in rev-vdW-DF2: by 4 to 7% for compounds with carbon, and by up to 18% for halides.", "In small crystals, 680 eV (six tested) or finer grids (five) moved the static energies by 0.6% at most. Another 3 Å on the least vacuum and the mesh's least repeat (eleven) moved them by up to 0.3%, or 2% in SbI3. A larger cell for the vibrations moved six crystals' entropies by up to 1.6%, and their lowest optical modes by up to 7%, but in 39 whose first cell had forces of over 0.04 eV/Å it moved the entropy by up to 6%, and in 17 of those a low mode by 10 to 58%. ", "For a random 30 early molecules of over 35 atoms, a longer search of the gas's shapes, from another seed, gained at most 0.6 kJ/mol (0.3% of the static energy). "], "spin": {"net_unpaired_electrons": "0", "about": "No other spin of the crystal's own molecule was calculated."}, "sublimation": [{"change": "Si6Cl12, crystal → Si6Cl12, gas", "static_energy_kJ_per_mol": {"rev-vdW-DF2": 112.4, "r²SCAN-D4": 93.7, "r²SCAN+rVV10": 106.4, "PBE0-D4": 112.5, "range": "18.8 kJ/mol, 18% of their mean size"}, "enthalpy_at_298_K_kJ_per_mol": {"rev-vdW-DF2": 107.5, "r²SCAN-D4": 88.8, "r²SCAN+rVV10": 101.4, "PBE0-D4": 107.6, "range": "18.8 kJ/mol, 19% of their mean size"}, "entropy_at_298_K_and_1_bar_J_per_mol_K": 209, "zero_point_change_kJ_per_mol": -2.2}], "vapour_pressure_over_the_crystal": {"°C": [25, 75, 125, 175], "log10_Pa": {"rev-vdW-DF2": [-2.9, -0.2, 1.8, 3.3], "r²SCAN-D4": [0.4, 2.6, 4.2, 5.5], "r²SCAN+rVV10": [-1.9, 0.7, 2.6, 4.0], "PBE0-D4": [-2.9, -0.2, 1.8, 3.3], "range": [3.3, 2.8, 2.4, 2.2]}, "K_at_which_it_is_133_Pa_(1_Torr)": {"rev-vdW-DF2": 409, "r²SCAN-D4": 337, "r²SCAN+rVV10": 385, "PBE0-D4": 409, "range": "72 K, 19% of their mean size"}}, "parts_of_the_first_static_energy_kJ_per_mol": {"parting_the_rigid_molecules_in_rev-vdW-DF2": 115.5, "their_relaxing_in_the_gas_in_rev-vdW-DF2": -3.1, "the_D4_term_of_r²SCAN-D4": 74.0, "the_D4_term_of_PBE0-D4": 136.1}, "in_rev-vdW-DF2": {"mean_bonds_Å": {"measured": {"Si–Cl": 2.029, "Si–Si": 2.342}, "relaxed_crystal": {"Si–Cl": 2.061, "Si–Si": 2.363}, "gas": {"Si–Cl": 2.059, "Si–Si": 2.363}}, "crystal": {"density_g_per_cm3": 1.874, "short_contacts_between_molecules_Å": {"Cl···Cl": 3.47, "Cl···Si": 4.32}, "lowest_optical_modes_at_Γ_cm-1": "22 23 26 32 34 35 36 38 38 42 42 44", "space_group": "C2/c", "hall_symbol": "-C 2yc", "cell_Å_and_degrees": [17.553, 9.676, 13.247, 90.0, 110.647, 90.0], "fractional_sites": "Cl 0.8699 0.6248 0.2498; Cl 0.9289 0.4379 0.0751; Cl 0.6949 0.3572 0.0799; Cl 0.7024 0.4846 0.8437; Cl 0.9922 0.8847 0.1069; Cl 0.8830 0.7483 0.8625; Si 0.8541 0.5946 0.0896; Si 0.7171 0.5283 0.0021; Si 0.8824 0.8007 0.0132"}, "gas": {"Si6Cl12": {"search": "The learned potential OrbMol-v2 relaxed 8 shaken starts, with any groups turned, and no other isomer tried. DFT relaxed the shape that it has in the crystal's start, and the potential's lowest. They ended within 0.3 kJ/mol.", "dipole_D": 0.0, "symmetry_within_0.3_Å": {"symmetry_number": 6}, "lowest_modes_cm-1": "23 23 37 41 41 47 60 60 60 66 68 68", "structure_Å": "Cl 0.094 -3.284 0.691; Cl 3.246 -2.619 -0.358; Cl 0.184 -2.533 -3.328; Cl 1.848 0.366 -2.778; Cl 2.127 -1.051 3.449; Cl 2.949 1.205 1.059; Cl -2.127 1.051 -3.449; Cl -2.949 -1.205 -1.059; Cl -0.184 2.533 3.328; Cl -1.848 -0.366 2.778; Cl -0.094 3.284 -0.691; Cl -3.246 2.619 0.358; Si 1.382 -1.828 0.003; Si 0.488 -0.981 -2.013; Si 1.547 -0.173 1.682; Si -1.547 0.173 -1.682; Si -0.488 0.981 2.013; Si -1.382 1.828 -0.003"}}}, "run_times": ["r²SCAN single point on a molecule, to choose its spin, in VASP (18 atoms): 58 s on 16 vCPUs (AMD EPYC).", "rev-vdW-DF2 relaxation of a crystal and its cell in VASP (36 atoms): 1,711 s on 16 vCPUs (Intel Xeon).", "rev-vdW-DF2 force constants of a crystal by finite differences in VASP, 2 runs (108 atoms): 3,686 to 3,878 s each on 16 vCPUs (AMD EPYC, Intel Xeon).", "phonons and free energies from the force constants, in Phonopy (36 atoms): 2 s on 4 vCPUs (AMD EPYC).", "single points on a crystal, up to r²SCAN+rVV10, in VASP (36 atoms): 780 s on 16 vCPUs (AMD EPYC).", "single points on a crystal, up to PBE0, in VASP (36 atoms): 13,317 s on 16 vCPUs (AMD EPYC).", "rev-vdW-DF2 single point on a molecule in its crystal's shape, in VASP (18 atoms): 127 s on 16 vCPUs (AMD EPYC).", "a search of a molecule's shapes, with the learned potential OrbMol-v2 (18 atoms): 17 s on 8 vCPUs (AMD EPYC).", "rev-vdW-DF2 relaxation of a molecule in VASP, 2 runs (18 atoms): 131 to 321 s each on 16 vCPUs (AMD EPYC).", "rev-vdW-DF2 force constants of a molecule by finite differences in VASP (18 atoms): 571 s on 16 vCPUs (AMD EPYC).", "single points on a molecule, up to r²SCAN+rVV10, in VASP (18 atoms): 279 s on 16 vCPUs (AMD EPYC).", "single points on a molecule, up to PBE0, in VASP (18 atoms): 327 s on 16 vCPUs (AMD EPYC)."]}